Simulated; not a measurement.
{"material": "amorphous Si₆₈La₂₆B₆ oxynitride with 45% N", "nominal_atomic_percent": {"B": 2.4, "La": 10.39, "N": 27.01, "O": 33.02, "Si": 27.18}, "how_its_cells_were_made": "The learned potential PET-MAD-S 1.6 cooled 6 melts of about 100 atoms (starting temperature 4000 to 4400 K) at 110 to 120 K/ps, with its pressure corrected to DFT's, to 45% of their starting temperature, and then to 300 K in a few ps. VASP, in r²SCAN+rVV10 without spin, then relaxed each glass's atoms and volume at 0 K. Springs kept the hot anions from pairing. So fast a quench leaves more disorder than a real glass has, and the composition may really crystallise or unmix.", "cell": "Number 4 of 6. One cell's values scatter about the glass's.", "atoms_in_the_cell": {"B": 2, "La": 11, "N": 27, "O": 33, "Si": 27}, "structure": {"method": "A learned potential's quench, last relaxed in r²SCAN+rVV10 by our DFT code.", "cubic_cell_side_angstrom": 10.966, "positions_angstrom": {"B": [[2.91, 10.95, 4.34], [7.05, 0.17, 1.83]], "La": [[3.8, 7.51, 2.61], [6.72, 7.41, 6.67], [4.32, 4.39, 8.88], [10.96, 0.2, 5.68], [10.68, 9.28, 8.99], [3.1, 2.48, 6.15], [2.42, 2.11, 2.05], [6.24, 0.39, 5.18], [9.5, 3.5, 0.91], [0.48, 5.36, 3.46], [6.72, 1.1, 9.21]], "N": [[8.48, 10.1, 10.09], [6.29, 7.24, 2.88], [0.85, 8.81, 6.81], [8.5, 0.19, 1.85], [4.68, 2.18, 10.29], [4.68, 3.03, 2.06], [1.03, 6.1, 6.03], [7.79, 3.05, 5.67], [0.02, 5.39, 10.38], [10.85, 10.61, 3.35], [2.37, 3.98, 10.4], [8.97, 1.58, 10.51], [2.24, 9.63, 4.52], [3.45, 10.12, 6.92], [5.1, 3.1, 5.01], [1.21, 4.28, 8.01], [1.99, 6.36, 1.11], [3.98, 7.9, 0.18], [2.64, 1.9, 8.55], [5.74, 5.97, 9.97], [2.43, 0.53, 0.16], [9.01, 6.16, 3.44], [0.79, 3.8, 1.67], [10.58, 6.72, 8.27], [8.6, 8.89, 3.39], [6.89, 4.46, 3.38], [0.27, 7.81, 3.6]], "O": [[3.31, 7.57, 6.04], [6.71, 3.56, 0.06], [9.23, 7.58, 10.52], [1.88, 9.49, 1.97], [6.58, 8.38, 10.74], [4.42, 10.77, 9.37], [3.49, 4.96, 6.61], [9.87, 4.61, 6.5], [5.02, 8.29, 8.56], [6.13, 10.45, 7.51], [8.0, 8.07, 8.4], [0.14, 2.54, 9.7], [2.08, 1.12, 4.44], [7.71, 5.65, 1.14], [6.31, 5.17, 6.71], [1.54, 8.8, 10.5], [6.35, 8.99, 4.91], [6.39, 10.17, 2.6], [10.3, 0.44, 8.24], [8.78, 2.65, 8.17], [9.43, 3.21, 3.26], [6.9, 2.06, 3.4], [6.36, 1.02, 0.96], [9.55, 7.59, 5.74], [2.26, 6.63, 9.28], [10.45, 2.24, 6.28], [8.38, 5.18, 9.73], [5.7, 2.73, 7.52], [1.29, 3.71, 5.22], [8.64, 0.25, 4.69], [2.92, 5.89, 4.07], [4.2, 0.21, 4.06], [10.83, 10.54, 0.35]], "Si": [[7.96, 8.54, 9.96], [0.93, 5.71, 8.92], [2.47, 9.01, 6.15], [9.85, 1.74, 9.08], [9.59, 7.64, 3.98], [10.95, 7.34, 6.6], [1.49, 10.17, 0.52], [6.9, 8.73, 3.38], [9.65, 6.22, 9.71], [2.77, 6.07, 5.69], [5.53, 2.49, 0.71], [8.0, 3.23, 3.94], [0.95, 9.31, 3.36], [9.21, 0.08, 0.29], [1.6, 3.06, 9.2], [2.45, 7.38, 10.79], [9.18, 3.13, 6.63], [5.64, 3.27, 3.41], [7.01, 5.19, 10.71], [5.27, 7.62, 10.13], [1.39, 4.88, 0.49], [9.18, 10.5, 3.31], [6.21, 3.63, 6.22], [7.46, 5.97, 2.78], [3.44, 1.08, 9.85], [4.66, 9.86, 8.02], [0.56, 4.49, 6.44]]}}, "density": {"method": "The volume that VASP's r²SCAN+rVV10 gave after the learned potential's quench.", "known_error": "It was 4% from the measured density (root mean square) in 45 oxide glasses and dense films.", "g_per_cm3": 4.05}, "thermal_conductivity": {"method": "Calculated by the harmonic theory of Allen and Feldman, in r²SCAN+rVV10 without spin, by our plane-wave PAW DFT code. That relaxed the cell's atoms again at its volume, to 0.003 eV/Å, and found its force constants by perturbation theory, at 500 eV and Γ. They were interpolated to 4×4×4 wavevectors, with the long-ranged forces of the Born charges. A mode's diffusivity sums its couplings to the others by the heat flux, and we gave that sum's delta function a Gaussian's standard deviation of 1.5 meV, which is four spacings of the lower half of the modes. The modes have Bose–Einstein statistics, and the structure is frozen at every temperature. Anharmonicity, the long free paths of sound waves, any electrons' heat and a film's interfaces are left out.", "known_error": "It usually reads low, and it failed its check on films. For about 55 bulk oxide glasses at room temperature, it gave a median 0.8 of the measured value, and 0.65 to 1.1 for eight in ten. About a quarter of those were measured as diffusivities, which we multiplied by our own heat capacities. For 19 oxide and nitride films the median was 0.8 too, but that range was 0.5 to 1.6, and it predicted the changes between one laboratory's films no better than assuming none. In–Zn and In–Ga–Zn oxides read 0.45 to 0.75, and no oxide of Hf or Zr could be checked. Other temperatures are nearly unchecked, and the cold values can be much lower still, as Si₃N₄'s was at 100 K.", "at_300_k_w_per_m_k": 0.772, "along_x_y_and_z_at_300_k_w_per_m_k": [0.776, 0.836, 0.704], "by_temperature_w_per_m_k": {"100 K": 0.357, "150 K": 0.511, "200 K": 0.625, "250 K": 0.709, "300 K": 0.772, "400 K": 0.858, "500 K": 0.911, "600 K": 0.945}}, "dielectric_response": {"method": "Perturbation theory in r²SCAN+rVV10 by our DFT code, on a shifted 2×2×2 mesh, with the ions' part from the harmonic modes at Γ. One soft mode can dominate that part in a cell.", "known_error": "These weren't themselves checked against measurements. In 356 oxide cells both constants were a median 2% above those of a method in VASP, whose static constant erred by about 25% against measured oxides. That one was 1.6 to 1.8 times too high for five of nine films with much La or Zr, and only 0.4 to 0.6 of the four highest measured constants, those of Nb₂O₅, SrTa₂O₆, LaLuO₃ and a bismuth borate.", "electronic_dielectric_constant": 3.7, "static_dielectric_constant": 13.2, "mean_born_charges_e": {"B": 2.33, "La": 4.05, "N": -2.47, "O": -2.1, "Si": 3.22}}, "run_times": ["r²SCAN+rVV10 relaxation, perturbation theory with a field and Allen–Feldman sums in our DFT code (100 atoms): 538 s on 16 vCPUs (AMD EPYC)."]}